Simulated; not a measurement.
{"formula": "SrClF", "space_group": "P4/nmm", "property": "point defect", "of": {"defect": "Sr vacancy"}, "method": {"name": "HSE06 supercell at one k-point, with the atoms held where r²SCAN left them after a search in PBEsol, and corrected for its size", "program": "VASP 6.6.1, with our DFT code for the band gap and the permittivities, and pydefect 0.10.1 for the correction"}, "notes": ["Only the nearest neighbours are listed, so longer bonds may be left out.", "The remaining notes are on the crystal's structure and ground state.", "The gap of a halide in r²SCAN is typically 25 to 35% too narrow, by our tests."], "caution": "Some of these results are doubtful; see the notes after them.", "structure": {"origin_choice": 2, "cell": {"a": 4.124, "c": 6.98}, "sites": [["Sr", "2c", 0.25, 0.25, 0.2002], ["Cl", "2c", 0.25, 0.25, 0.6453], ["F", "2a", 0.75, 0.25, 0]], "relaxed_in": "r²SCAN", "starting_structure": "a measured one from the Crystallography Open Database"}, "values": {"host_band_gap_eV": 7.37, "stable_charges": [2, 0, -2], "transition_levels": [{"charges": "+2/0", "above_valence_band_eV": 0.81, "below_conduction_band_eV": 6.55}, {"charges": "0/-2", "above_valence_band_eV": 1.82, "below_conduction_band_eV": 5.55}]}, "ground_state": {"method": "r²SCAN", "program": "our DFT code", "energy_above_hull_meV_per_atom": 0, "magnetic_order": "none"}, "notes_on_the_results": {"notes": ["Charges from +2 to −2 were calculated, in a supercell of 48 atoms whose images lie 10.8 Å apart. There, at one mean-value k-point, away from Γ, VASP relaxed 35 defect structures with PBEsol, and then, with r²SCAN, the best at each charge that the defect held. A relaxation stops, often at its first step in the second functional, once it is predicted to gain under 4 meV more in the first or 8 meV in the second, and that gain is counted. One that runs out of steps may have up to 50 meV left. The size correction (after Kumagai and Oba) uses a static permittivity of 8.1.", "VASP then ran HSE06 on five of the defect's structures and on the perfect cell, with the atoms held. Those are the states that were stable in r²SCAN or might become so, and the hybrid hasn't tested any other charge. The valence-band top is the perfect cell's highest level, moved by r²SCAN's step from its k-point to the true top, and the gap of 7.4 eV is HSE06's by our DFT code.", "As the Fermi level rises through the gap, the defect's charge goes from +2 to 0, then −2. (+2/0) lies 0.81 eV above the valence-band top and 6.55 eV below the conduction-band bottom. It takes more than one electron at once (negative U), and there the charge +1 lies 0.26 eV higher. (0/−2) lies 1.82 eV above the valence-band top and 5.55 eV below the conduction-band bottom. It takes more than one electron at once (negative U), and there the charge −1 lies 0.37 eV higher.", "Counting from the valence-band top, the study from r²SCAN's energies, in the same gap, has (+2/+1) at 0.66 eV; (+1/0) at 0.78 eV; (0/−2) at 1.64 eV.", "At a charge of −2, its 4 nearest F (at first 2.49 Å away) move about 0.2 Å outwards. At a charge of 0, one Cl atom nearby moves 2.1 Å towards the site, and then has 1 Cl at 1.99 Å. At a charge of +2, one Cl atom nearby moves 2.1 Å towards the site, and then has 1 Cl at 2.05 Å and 1 F at 2.28 Å, while one other Cl atom moves 1.1 Å, and 4 atoms have between them formed 2 Cl–Cl bonds of 2.05 Å.", "At a charge of +2 at least one starting structure didn't settle, or rearranged the whole cell, and is left out. At a charge of 0 or above, the vacancy's holes can bond the anions around it in many ways. So further starting structures brought those anions together, or moved one towards the empty site. The most promising new structures, if any, were also relaxed in r²SCAN, and count where it finds them clearly lower. A still lower one isn't ruled out.", "In the study in r²SCAN, the last hole at a charge of +2 is bound hardly more deeply, if at all, than one that traps itself in the perfect crystal, which gains 1.19 eV with its self-interaction avoided. So it may belong or pass to the host, and that charge may not be stable. HSE06 often makes so wide a gap too narrow, by a few tenths of an eV or, in the widest, by over 2 eV, so levels may lie further from one edge or both than is given, and one just inside the true gap may be missed."], "on_the_method": {"known_error": "This sort of defect wasn't checked systematically, but donors' levels deeper than 0.1 eV were 0.3 eV from measured ones on average, and anion vacancies' 0.5 eV."}}, "run_times": {"this_property": ["Our DFT code, r²SCAN single point (6 atoms, 72 k-points): 8 s on 4 vCPUs (Intel Xeon).", "Our DFT code, HSE06 single point (6 atoms, 75 k-points): 8 s on 16 vCPUs (Intel Xeon).", "Our DFT code, r²SCAN single point with band energies (6 atoms, 245 k-points, bands at 4 k-points): 9 s on 4 vCPUs (Intel Xeon).", "Our DFT code, r²SCAN DFPT Γ-point phonons, permittivity and Born charges with their ground state (6 atoms, 72 k-points, further k-points of its own for the field's response): 15 s on 4 vCPUs (AMD EPYC).", "pydefect, finite-size charge corrections, 37 runs: 2 to 3 s each on 4 vCPUs, summing to 1.7 min.", "Its runs, timed or not, include those on the perfect crystal, and the semilocal search for the defect's structures."]}}